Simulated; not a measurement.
{"formula": "LaMgCu10", "space_group": "Pmmm", "property": "orbital make-up of the electronic states", "method": {"name": "r²SCAN, with Löwdin's projections of the states", "program": "our DFT code", "known_error": "In our tests on 61 crystals, our DFT code and VASP agreed within 0.05 eV on a centre and 1 point on a share nine times in ten, but another choice of orbitals often changes a share by 10 to 60% of itself, and typically moves a centre by 0.1 eV, or by 0.3 for an early metal's d and 0.7 for a metal's p."}, "notes": ["Our DFT code projects the states on free atoms' orbitals, made orthogonal by Löwdin's method, and our own script averages over energy, so counts and shares are approximate.", "A shell's centre is the mean energy of the middle 80% of its filled states, over all its element's atoms, and its marks are the means around their 10% and 90% points. Its count includes its share of the bonds, so a formally empty shell has one too.", "Energies are from the Fermi level, and states are counted down to −12 eV, or −17 for La 5d. A shell may have gaps between its marks, so its centre is a mean and needn't be a level. Weight in a distant band can pull a mark far out, and the centre too.", "Densities of states are of both spins, and are converged to about 5%, except beside narrow peaks and in dips. Those at the Fermi level are averaged over about 0.1 eV, so beside a steep edge they take in its tail.", "The d shell of La is wide enough to take in part of the neighbours' states, so its weight in the filled states and at the Fermi level can be too high.", "The f shell of La is empty in the free atom, so its count is mixed in from other states, and its weight in the filled states and at the Fermi level depends much on the projection."], "caution": "Some of these results are doubtful; see the notes after them.", "structure": {"cell": {"a": 4.076, "b": 4.967, "c": 8.606}, "sites": [["La", "1a", 0, 0, 0], ["Mg", "1g", 0, 0.5, 0.5], ["Cu", "1d", 0.5, 0, 0.5], ["Cu", "1f", 0.5, 0.5, 0], ["Cu", "2q", 0, 0, 0.3466], ["Cu", "2r", 0, 0.5, 0.188], ["Cu", "4v", 0.5, 0.2521, 0.2573]], "relaxed_in": "r²SCAN", "starting_structure": "a calculated one from the Alexandria database"}, "values": {"filled_shells": {"La 5d": {"electrons_per_atom": 2.5, "centre_eV": -2.98, "lower_mark_eV": -5.7, "upper_mark_eV": -0.3}, "La 4f": {"electrons_per_atom": 0.2, "centre_eV": -2.43, "lower_mark_eV": -4.5, "upper_mark_eV": -0.3}, "Cu 3d": {"electrons_per_atom": 9.8, "centre_eV": -3.22, "lower_mark_eV": -4.5, "upper_mark_eV": -2.1}}, "states_at_the_fermi_level_per_eV_per_atom": 0.39, "mean_states_per_eV_per_atom_in_ranges_from_the_fermi_level": {"−1.5 to 0 eV": 0.33, "−0.3 to 0 eV": 0.35, "0 to 0.3 eV": 0.43, "0 to 1.5 eV": 0.44}, "shares_at_the_fermi_level_percent": {"Cu 3d": 21, "La 5d": 21, "La 4f": 2, "the rest": 55}, "states_at_the_fermi_level_per_eV_per_atom_of_its_element": {"La 5d": 1.0, "La 4f": 0.093, "Cu 3d": 0.1}}, "ground_state": {"method": "r²SCAN", "program": "our DFT code", "energy_above_hull_meV_per_atom": 37, "magnetic_order": "none"}, "notes_on_the_results": {"notes": ["Within 1.5 eV of the Fermi level the density of states, per eV and atom and averaged over about 0.1 eV, is highest (0.50) at +0.40 eV. Within 1.5 eV of the Fermi level it is lowest (0.28) at −0.95 eV.", "The rest of the states lies in shells that aren't named, such as most elements' outer s, or in no orbital, as between the atoms. At the Fermi level it is so large that the named shells are a poor description. Most metals' empty p shells aren't projected on, so their neighbours' counts and shares take in part of that weight."]}, "run_times": {"this_property": ["Our DFT code, r²SCAN single point with density of states (12 atoms, 252 k-points, 1,664-point k-mesh for the density of states): 49 s on 16 vCPUs (AMD EPYC)."]}}